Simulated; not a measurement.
{"formula": "Sr2MnWO6", "space_group": "Fm-3m", "property": "refractive index and optical absorption", "method": {"name": "r²SCAN+U by independent particles, moved to HSE06's gap, without excitons, local fields, phonons or spin–orbit coupling", "program": "dft", "known_error": "We have no test on magnets, and in our tests on 54 other crystals with direct gaps over 1.2 eV, it missed the refractive index measured below the gap by 3% on average."}, "notes": ["In a magnet one shift for all transitions is crude, and those within an ion's own shell, which colour many such crystals, are missing. Its magnetic order, with its orbitals, has less symmetry than the given structure, and so adds to any difference between polarisations. Domains, or warmth, would average that part out. If p, d or f levels of W form a band edge, spin–orbit coupling mixes them, which can brighten a weak or forbidden transition, though not one that parity forbids, and can shrink the spread between polarisations.", "The onsets share the error of HSE06's gap. In our tests on 44 magnetic insulators of 3d metals, HSE06 missed the measured gap, mostly an edge of absorption, by 0.7 eV on average, and was usually too wide.", "The remaining notes are on the crystal's structure and ground state.", "In our tests on oxides of divalent Mn or Ni, the gap in r²SCAN with a U was mostly too narrow, by up to 1.8 eV.", "r²SCAN+U can choose the wrong magnetic order, or give one to a crystal that really has none."], "caution": "Some of these results are doubtful; see the notes after them.", "values": {"refractive_index_at_long_wavelengths": 2.1, "electronic_permittivity": 4.4, "refractive_index_at_589_nm": 2.17, "abbe_number": 18, "onset_of_direct_absorption_at_1_per_μm_eV": 2.94, "onset_above_band_gap_eV": 0.18, "onset_of_direct_absorption_at_10_per_μm_eV": 4.51, "direct_absorption_at_589_nm_per_μm": 0, "efficiency_of_an_ideal_solar_cell_0.5_μm_thick_by_direct_absorption_percent": 4.4}, "structure": {"cell": {"a": 8.054}, "sites": [["Sr", "8c", 0.25, 0.25, 0.25], ["Mn", "4a", 0, 0, 0], ["W", "4b", 0.5, 0.5, 0.5], ["O", "24e", 0.2625, 0, 0]], "relaxed_in": "r²SCAN+U (U = 1.7 eV on Mn and 3 eV on W)", "starting_structure": "a calculated one from the Materials Project"}, "ground_state": {"method": "r²SCAN+U", "program": "dft", "energy_above_hull_meV_per_atom": 28, "magnetic_order": "antiferromagnetic"}, "notes_on_the_results": {"notes": ["Every transition is moved up by 0.86 eV, which makes the least direct gap 2.76 eV, as in HSE06. That is also its band gap.", "The transition across r²SCAN+U's least direct gap is forbidden or nearly so: its Kane energy 2|p|²/m is under 0.01 eV. The first transition at that point whose mean Kane energy is 1 eV or more lies 2.56 eV higher.", "Some polarisation reaches 1 per μm at 2.93 eV, and at 3.03 eV all of them do, a spread of 0.10 eV.", "Up to 10 eV, the mean ε₂, smoothed by 0.1 eV, has peaks of 0.55 at 3.3 eV, 3.6 at 4.7 eV, 8.3 at 6.0 eV and 5.5 at 9.2 eV.", "Sunlight (AM1.5G) offers 3.4 mA/cm² above the band gap of 2.76 eV, of which a film 500 nm thick on a mirror, with no reflection at its front, absorbs 2.0. With only the radiative loss of a perfect absorber with that gap, a film's efficiency would be 4.4%.", "The order of its spins splits polarisations that the given structure makes alike, so the spread of the onsets is unsure, and the birefringence may owe something to that order.", "The remaining notes are on the crystal's structure and ground state.", "The crystal lies 28 meV per atom above another structure of this formula, a measured one (COD 1532958) in space group P2_1/c."]}, "run_times": {"this_property": ["HSE06 single point (20 atoms, 32 k-points, spin-polarised): 28 s on 16 vCPUs (AMD EPYC).", "r²SCAN+U single point with independent-particle optics (20 atoms, 256 k-points, 183 bands, k·p interpolation between the k-points, spin-polarised): 69 s on 16 vCPUs (AMD EPYC).", "r²SCAN+U single point with independent-particle optics (20 atoms, 256 k-points, 1 k-point for the optics, 69 empty bands, spin-polarised): 37 s on 16 vCPUs (AMD EPYC).", "Together these used 36 vCPU-minutes."]}}